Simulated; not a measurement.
{"formula": "Yb4OCl6", "space_group": "P6_3mc", "property": "spin–orbit splittings at the band edges", "method": {"name": "r²SCAN with spin–orbit coupling", "program": "dft", "known_error": "In our tests on 11 semiconductors with no atom heavier than tellurium, r²SCAN's split-off energies were typically 5% under the measured ones (in Carrier and Wei, arXiv:cond-mat/0403409), while its gaps are usually too narrow, and its spin splittings have had only one test against measurement (Sakano et al., arXiv:1205.3005)."}, "notes": ["The bands, and so the gap, were made self-consistent with spin–orbit coupling, with no atom moved.", "The remaining notes are on the crystal's structure and ground state.", "r²SCAN binds trivalent Yb too weakly, by about 0.6 eV for each Yb atom beyond its usual error, and divalent YbCl₂ by 0.4, in our tests against measurement.", "r²SCAN puts ytterbium's filled 4f states too high, so the real gap may be much wider than r²SCAN's.", "With spin–orbit coupling a gap in r²SCAN is usually too narrow, so it needn't be nearer the real one than the gap without."], "caution": "The crystal's structure or ground state is in some doubt; see the notes after the results.", "structure": {"cell": {"a": 9.051, "c": 6.819}, "sites": [["Yb", "2b", "1/3", "2/3", 0], ["Yb", "6c", 0.1976, 0.8024, 0.4334], ["O", "2b", "1/3", "2/3", 0.3256], ["Cl", "6c", 0.1384, 0.8616, 0.0464], ["Cl", "6c", 0.4643, 0.5357, 0.7213]], "relaxed_in": "r²SCAN", "starting_structure": "a calculated one from the Materials Project"}, "values": {"r²SCAN_gap_without_the_coupling_eV": 0.95, "r²SCAN_gap_with_the_coupling_eV": 0.46, "valence_top_at": "K", "conduction_bottom_at": "Γ", "valence_spin_splitting_meV": 0, "conduction_spin_splitting_meV": 0, "conduction_spin_splitting_coefficient_α_eV_Å": "under 0.05"}, "ground_state": {"method": "r²SCAN", "program": "dft", "energy_above_hull_meV_per_atom": 0, "magnetic_order": "none"}, "notes_on_the_results": {"notes": ["Without the coupling, neither edge is a threefold level that lies clear of the other bands, so no split-off energy is given.", "Spins at the valence edge: the band's two branches lie within 1 meV of each other. The edge is a valley away from the k-points at which time reversal makes them meet, so it has no linear coefficient.", "Spins at the conduction edge: the band's two branches lie within 1 meV of each other. Near Γ they have no splitting that is linear in k, or one with a coefficient under 0.05 eV Å. The fit gives about 0.021, which is too small to be resolved here.", "The remaining notes are on the crystal's structure and ground state.", "The ground state's band edges weren't searched for again with spin–orbit coupling, so its gap with that may be too wide."]}, "run_times": {"this_property": ["r²SCAN+SOC single point with band energies (22 atoms, 36 k-points, with a search for the band edges over many further k-points): 1.8 min on 16 vCPUs (AMD EPYC)."]}}